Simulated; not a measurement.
{"formula": "TiTaO4", "space_group": "Cmmm", "property": "lattice thermal conductivity", "of": {"temperature_K": 300}, "method": {"name": "harmonic phonons by finite displacements in r²SCAN+U", "program": "Our DFT code for the forces and phonopy 4.13 for the interpolation, with our own scripts for the force constants and sums", "known_error": "In our tests of r²SCAN, 11 of 136 crystals with a measured structure had an imaginary mode, and in 7 crystals whose lowest mode was at 20i to 73i cm⁻¹, VASP's lay within 9 cm⁻¹ of it."}, "notes": ["Wavevectors q are in the reciprocal axes of the conventional cell.", "The values leave out spin–orbit coupling.", "The remaining notes are on the crystal's structure and ground state.", "r²SCAN+U can choose the wrong magnetic order, or give one to a crystal that really has none.", "A U can give moments to a compound with one d electron that really has none, as it does the metal SrVO₃, and VO₂, whose ions really pair."], "caution": "Some of these results are doubtful; see the notes after them.", "values": {"conductivity_W_per_m_K": null}, "structure": {"cell": {"a": 6.553, "b": 6.788, "c": 3.091}, "sites": [["Ti", "2a", 0, 0, 0], ["Ta", "2c", 0.5, 0, 0.5], ["O", "4h", 0.1991, 0, 0.5], ["O", "4i", 0, 0.3118, 0]], "relaxed_in": "r²SCAN+U (U = 1.4 eV on Ti)", "starting_structure": "a calculated one from the Alexandria database"}, "ground_state": {"method": "r²SCAN+U", "program": "our DFT code", "energy_above_hull_meV_per_atom": 45, "magnetic_order": "antiferromagnetic"}, "notes_on_the_results": {"notes": ["No conductivity was calculated, since the Boltzmann equation needs every phonon to be real.", "With so small a gap the electrons are smeared by 0.15 eV, as a metal's are, which can put some of them across it.", "There are imaginary modes at 7 of the 8 wavevectors that were calculated. The lowest calculated mode is 1608i cm⁻¹ at q = (0, 1/2, 1/4). It has 93% of its kinetic energy on O. O moves furthest. So the crystal, as calculated, would distort at 0 K. But the noise in the force constants is put at 18.78 eV/Å², far above the usual. With a Hubbard U that can mean that the slightest shifts rearrange the electrons, so that the forces aren't proportional to them. The size of that frequency then means little.", "With a Hubbard U, so large an imaginary mode, beside unusually noisy force constants, probably means that the electrons' calculated state is itself unstable, or nearly so, to an order of charges or orbitals that its cell or symmetry leaves out. It then doesn't show that the real crystal distorts. So none of its frequencies counts as a value.", "The remaining notes are on the crystal's structure and ground state.", "The crystal lies 45 meV per atom above another structure of this formula, one from the Materials Project in space group I4_1md."]}, "run_times": {"this_property": ["Our DFT code, r²SCAN+U single point, 44 runs (spin-polarised): from 19 s (12 atoms, 768 k-points) to 26 min (24 atoms, 384 k-points) on 16 vCPUs, summing to 6.1 h.", "phonopy, phonon spectrum and thermal properties from given force constants (6 atoms): 2 s on 4 vCPUs (AMD EPYC).", "phonopy, phonon density of states from given force constants (6 atoms): 1 s on 4 vCPUs (AMD EPYC).", "Together these used 97 vCPU-hours."]}}